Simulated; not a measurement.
{"material": "amorphous SiO₂/largely crystalline HfO₂ with an oxide layer of 75% Tm and 25% In", "family": "dipole layers between amorphous silica and largely crystalline hafnia", "design": {"dopant": "Tm", "codopant": "In", "share": 25}, "added_cations_1e14_per_cm2": {"In": 1.81, "Tm": 5.44}, "method": "Learned potentials made this structure. NEP89 quenched the two films, and PET-MAD relaxed them, and then, with every mass set to 25 u, melted the middle of the stack at 5000 K, held it at 3200 K for 4.5 ps, cooled it to 1400 K in 9 ps and then to 100 K, and relaxed it. r²SCAN in our DFT code at 500 eV (PAW, Γ point, dipole correction) then relaxed it for up to 12 steps, towards 0.12 eV/Å. Atoms tagged 0 stayed where the potentials put them, and those tagged 2 moved as one body. The undoped stacks' and crystalline oxides' values were calculated beforehand in our DFT code, with the same PAW files. A threshold shift is the vacuum step of a blank, which is the same stack with a layer of HfO₂, less this stack's. The learned potential is poor for open 4f shells, so it melted Lu in place of Tm, and only the DFT relaxation tells the two apart. There Tm is trivalent, with its 4f electrons held in the core, so their levels are left out of the gap.", "check_against_measurements": "This method missed its check: for six elements, differences between mean shifts were 0.32 V off, where 0.25 was allowed and predicting no change gives 0.44. That supports a large change's direction, and not its size. The other quantities are unchecked. No measured shift was compared for In. No measured shift was compared for Tm.", "limits": "There is no silicon channel, gate metal or fixed charge, and the layer was put at the interface by hand. The potentials have no explicit long-range electrostatics. PET-MAD's energies favour large dipoles more than r²SCAN's do, so it probably exaggerates differences between layers. The slab's free faces can set its gap. The melt's height is fixed by an assumed volume for each oxide, which the added thickness mostly repeats.", "note": "This is one small glass. Its step scatters from glass to glass by 0.6 to 1.2 V, depending on the layer, so only the mean of many is a prediction. A state's shares are as our DFT code divides it among the atoms, and another division would give other shares.", "caution": "Some of these results are doubtful; see the notes after them.", "zero_of_the_shifts": "The blank only adds HfO₂ to HfO₂, which should shift nothing, yet its vacuum step lies 0.26 ± 0.05 V from that of the stack with no layer, for an unknown cause. So the zero of these shifts is unsure by about that much, and those from the blank were mostly more negative than the measured ones. This layer's mean shift is negative from the blank and positive from the stack with no layer, so the calculation doesn't show which way it moves a threshold.", "threshold_shift_of_all_cells_V": {"mean": -0.171, "standard_error": 0.075, "cells": 128, "mean_from_the_stack_with_no_layer": 0.094}, "r2SCAN": {"vacuum_step_hafnia_less_silica_eV": -1.165, "slab_gap_eV": 3.361, "highest_filled_state_shares": {"O": 0.95, "Si": 0.0, "Hf": 0.04, "Tm": 0.01, "In": 0.0}, "lowest_empty_state_shares": {"O": 0.52, "Si": 0.05, "Hf": 0.02, "Tm": 0.06, "In": 0.35}, "threshold_shift_V": 0.215, "largest_force_left_eV_per_angstrom": 0.056, "dopants": {"In": {"effective_coordination_number": 4.39, "oxygen_bond_angstrom": 2.118, "share_of_its_oxygens_on_Si": 1.0, "share_of_its_oxygens_on_Hf": 0.22}, "Tm": {"effective_coordination_number": 5.46, "oxygen_bond_angstrom": 2.239, "share_of_its_oxygens_on_Si": 0.57, "share_of_its_oxygens_on_Hf": 0.61}}, "Si_O_Si_bridges": 37, "oxygens_on_one_Si": 22, "O_O_bonds": 0}, "structure_from_the_learned_potentials": {"cell_angstrom": [10.5, 10.5, 29.0], "elements": "O O O O Si O O Si O O O Si O O Si O O Si O O O O O O O O O O Si O Si O Si O O Si O Si O O O O Si O Si O O Si O O Si Si Si O O Si O O O O O Si Si O Si Si O Si Si Si O O O O O O O O O O Hf Hf Hf Hf Hf O Hf O O Hf Hf O O O O O O O O Hf O O O Hf Hf O Hf O O Hf Hf O Hf O O Hf O O O O O O Hf O O Hf Hf Hf O O Hf Hf Hf O Hf O O O O O O O O O O Tm O Tm O O O In O Tm Tm O In O O Tm O Tm O O", "tags": "01000010101100001000110010110110011101110110101010101000111111100011011021212121222121112212122222112212122111122221211112211211211122221111122111111111111111111111", "positions_angstrom": [[1.927, 1.31, 7.607], [7.108, 0.604, 11.507], [3.949, 4.829, 5.836], [0.362, 1.265, 5.486], [1.901, 1.433, 5.974], [4.692, 8.739, 5.352], [4.012, 4.438, 11.638], [2.369, 4.428, 5.966], [3.751, 5.061, 18.632], [0.579, 6.617, 7.41], [2.13, 8.625, 11.286], [8.161, 5.539, 10.717], [9.398, 4.539, 7.187], [5.057, 4.369, 8.036], [8.849, 8.543, 6.031], [2.846, 0.21, 5.46], [6.69, 0.993, 14.13], [0.757, 1.27, 8.723], [10.086, 7.746, 5.31], [2.122, 8.178, 5.831], [9.184, 4.224, 11.08], [10.226, 8.7, 10.094], [7.41, 8.107, 5.398], [7.438, 3.297, 8.412], [5.474, 2.872, 10.206], [5.612, 6.641, 6.645], [4.727, 7.855, 9.386], [1.314, 4.292, 11.714], [5.364, 5.053, 6.606], [5.235, 9.835, 15.543], [5.062, 3.166, 11.766], [6.166, 9.104, 7.47], [8.04, 3.655, 6.935], [0.407, 5.501, 14.76], [0.362, 5.178, 9.502], [8.925, 8.198, 9.247], [9.86, 1.13, 7.919], [1.491, 4.284, 15.062], [5.973, 8.707, 11.797], [0.502, 2.594, 9.72], [2.357, 2.89, 5.412], [2.343, 4.778, 16.414], [6.551, 9.813, 10.702], [6.804, 4.389, 6.124], [0.255, 3.962, 10.541], [1.598, 4.3, 7.421], [9.156, 0.705, 15.864], [5.981, 8.136, 6.162], [8.905, 1.908, 13.098], [1.528, 5.65, 5.211], [4.261, 1.489, 16.849], [9.491, 1.085, 6.332], [6.135, 3.898, 9.176], [8.904, 10.156, 5.88], [3.611, 9.394, 7.658], [0.962, 7.053, 5.892], [0.729, 2.827, 15.049], [7.73, 9.108, 9.852], [8.72, 6.655, 9.71], [1.226, 0.184, 9.798], [6.742, 5.108, 10.085], [7.803, 0.699, 12.974], [2.684, 4.905, 12.418], [8.875, 8.168, 7.606], [4.966, 9.235, 8.549], [0.256, 5.11, 7.925], [6.318, 3.564, 12.705], [4.439, 8.595, 14.846], [3.306, 9.262, 6.058], [0.875, 9.561, 10.892], [5.399, 10.335, 9.669], [8.444, 2.309, 6.112], [2.489, 6.601, 23.727], [2.668, 10.459, 20.12], [2.485, 1.352, 23.73], [5.353, 5.512, 16.548], [5.987, 9.041, 23.786], [6.098, 8.18, 19.775], [4.234, 1.391, 21.776], [3.773, 2.7, 17.826], [9.488, 5.23, 22.256], [4.237, 2.644, 23.36], [0.738, 7.893, 23.357], [9.512, 5.688, 16.241], [7.736, 7.894, 23.357], [9.428, 7.451, 19.826], [6.641, 7.04, 16.314], [0.722, 2.06, 18.026], [7.736, 1.394, 21.775], [0.737, 2.643, 23.358], [0.838, 0.889, 19.589], [2.488, 9.041, 23.789], [5.692, 0.153, 20.124], [0.739, 4.115, 21.969], [0.733, 1.392, 21.774], [2.487, 3.792, 23.787], [9.486, 6.598, 23.728], [7.734, 6.643, 21.773], [10.462, 4.448, 17.434], [1.904, 3.924, 18.352], [5.985, 6.6, 23.727], [9.487, 3.789, 23.781], [5.759, 2.63, 19.769], [2.489, 10.48, 22.261], [0.742, 7.421, 19.122], [5.987, 1.351, 23.73], [5.987, 5.23, 22.256], [10.483, 7.362, 17.173], [5.099, 7.941, 17.412], [7.506, 6.905, 19.694], [4.057, 1.632, 19.718], [7.737, 9.366, 21.97], [5.987, 10.48, 22.26], [9.488, 9.038, 23.781], [5.988, 3.792, 23.784], [9.943, 9.324, 16.731], [4.235, 6.641, 21.77], [9.422, 0.625, 20.145], [7.818, 6.19, 17.714], [3.17, 7.744, 15.408], [6.37, 5.317, 20.035], [4.237, 4.114, 21.97], [4.237, 7.892, 23.358], [5.84, 1.784, 16.584], [7.946, 2.954, 18.468], [7.737, 2.644, 23.358], [7.473, 1.38, 19.608], [7.089, 0.201, 16.146], [4.237, 9.364, 21.971], [4.169, 0.266, 17.983], [3.628, 6.388, 17.217], [4.474, 9.029, 19.103], [9.489, 10.479, 22.258], [0.741, 9.366, 21.971], [2.487, 5.229, 22.257], [7.736, 4.116, 21.968], [2.279, 2.619, 19.936], [1.279, 5.553, 19.335], [8.065, 6.502, 14.906], [2.85, 7.815, 18.7], [7.653, 0.211, 18.025], [9.487, 1.347, 23.73], [0.736, 6.64, 21.773], [2.817, 6.545, 12.499], [8.534, 3.984, 15.535], [7.484, 7.851, 13.287], [0.59, 9.463, 15.117], [8.16, 4.056, 13.444], [3.728, 9.34, 13.53], [2.642, 4.305, 13.907], [7.978, 6.071, 12.229], [4.031, 7.825, 11.261], [3.377, 1.368, 15.518], [0.055, 0.924, 14.151], [5.913, 4.154, 18.324], [7.932, 8.788, 16.26], [4.579, 0.902, 13.948], [4.223, 1.891, 12.277], [5.68, 7.601, 14.45], [9.423, 2.655, 16.983], [8.441, 9.754, 13.356], [1.781, 8.382, 13.601], [0.587, 10.105, 12.421], [0.478, 9.656, 18.404]]}, "structure_after_r2SCAN": {"cell_angstrom": [10.5, 10.5, 29.0], "elements": "O O O O Si O O Si O O O Si O O Si O O Si O O O O O O O O O O Si O Si O Si O O Si O Si O O O O Si O Si O O Si O O Si Si Si O O Si O O O O O Si Si O Si Si O Si Si Si O O O O O O O O O O Hf Hf Hf Hf Hf O Hf O O Hf Hf O O O O O O O O Hf O O O Hf Hf O Hf O O Hf Hf O Hf O O Hf O O O O O O Hf O O Hf Hf Hf O O Hf Hf Hf O Hf O O O O O O O O O O Tm O Tm O O O In O Tm Tm O In O O Tm O Tm O O", "tags": "01000010101100001000110010110110011101110110101010101000111111100011011021212121222121112212122222112212122111122221211112211211211122221111122111111111111111111111", "positions_angstrom": [[1.927, 1.31, 7.607], [7.105, 0.556, 11.413], [3.949, 4.829, 5.836], [0.362, 1.265, 5.486], [1.901, 1.433, 5.974], [4.692, 8.739, 5.352], [3.877, 4.126, 11.7], [2.369, 4.428, 5.966], [3.318, 4.467, 18.345], [0.579, 6.617, 7.41], [1.989, 8.344, 11.045], [8.089, 5.504, 10.676], [9.398, 4.539, 7.187], [5.057, 4.369, 8.036], [8.849, 8.543, 6.031], [2.846, 0.21, 5.46], [6.46, 0.578, 14.016], [0.757, 1.27, 8.723], [10.086, 7.746, 5.31], [2.122, 8.178, 5.831], [9.078, 4.158, 10.984], [10.113, 8.645, 10.036], [7.41, 8.107, 5.398], [7.438, 3.297, 8.412], [5.421, 2.774, 10.133], [5.612, 6.641, 6.645], [4.729, 7.854, 9.394], [1.157, 4.144, 11.709], [5.364, 5.053, 6.606], [4.926, 9.331, 15.291], [4.999, 2.918, 11.712], [6.166, 9.104, 7.47], [8.04, 3.655, 6.935], [-0.194, 4.898, 14.543], [0.354, 5.155, 9.502], [8.827, 8.118, 9.222], [9.86, 1.13, 7.919], [1.054, 3.869, 14.887], [5.919, 8.703, 11.843], [0.465, 2.561, 9.694], [2.357, 2.89, 5.412], [1.743, 4.435, 16.288], [6.493, 9.747, 10.693], [6.804, 4.389, 6.124], [0.148, 3.914, 10.495], [1.598, 4.3, 7.421], [8.798, 0.137, 15.874], [5.981, 8.136, 6.162], [8.751, 1.73, 13.185], [1.528, 5.65, 5.211], [3.696, 0.884, 16.585], [9.491, 1.085, 6.332], [6.106, 3.848, 9.175], [8.904, 10.156, 5.88], [3.611, 9.394, 7.658], [0.962, 7.053, 5.892], [0.445, 2.368, 14.967], [7.611, 8.972, 9.835], [8.645, 6.547, 9.587], [1.19, 0.127, 9.764], [6.64, 5.054, 10.132], [7.672, 0.548, 12.924], [2.55, 4.666, 12.402], [8.875, 8.168, 7.606], [4.966, 9.235, 8.549], [0.256, 5.11, 7.925], [6.247, 3.337, 12.64], [4.133, 8.105, 14.584], [3.306, 9.262, 6.058], [0.834, 9.423, 10.765], [5.363, 10.33, 9.669], [8.444, 2.309, 6.112], [1.849, 5.97, 23.482], [2.043, 9.873, 19.88], [1.845, 0.721, 23.485], [4.857, 4.911, 16.236], [5.347, 8.41, 23.541], [5.459, 7.49, 19.655], [3.594, 0.761, 21.531], [3.162, 2.098, 17.543], [8.848, 4.599, 22.011], [3.597, 2.014, 23.115], [0.098, 7.263, 23.113], [9.05, 5.168, 16.219], [7.096, 7.263, 23.112], [8.881, 6.668, 19.585], [6.14, 6.374, 16.006], [0.268, 1.485, 17.866], [7.096, 0.763, 21.53], [0.097, 2.013, 23.114], [0.234, 0.276, 19.378], [1.848, 8.411, 23.544], [5.055, -0.5, 19.89], [0.099, 3.484, 21.725], [0.093, 0.762, 21.529], [1.847, 3.162, 23.542], [8.846, 5.967, 23.483], [7.094, 6.013, 21.528], [9.971, 3.926, 17.435], [1.427, 3.384, 18.217], [5.345, 5.97, 23.483], [8.847, 3.159, 23.536], [5.172, 1.959, 19.486], [1.849, 9.849, 22.016], [0.24, 6.814, 19.055], [5.347, 0.721, 23.485], [5.347, 4.6, 22.012], [10.071, 6.786, 17.045], [4.702, 7.37, 17.134], [6.904, 6.261, 19.458], [3.447, 1.011, 19.479], [7.097, 8.736, 21.725], [5.347, 9.85, 22.015], [8.848, 8.407, 23.536], [5.348, 3.161, 23.54], [9.549, 8.717, 16.484], [3.595, 6.011, 21.526], [8.796, -0.033, 19.889], [7.344, 5.702, 17.459], [2.827, 7.328, 15.136], [5.86, 4.631, 19.697], [3.597, 3.484, 21.725], [3.597, 7.262, 23.113], [5.282, 1.242, 16.376], [7.384, 2.146, 18.171], [7.097, 2.014, 23.113], [6.857, 0.653, 19.371], [6.68, -0.31, 16.005], [3.597, 8.734, 21.726], [3.594, -0.33, 17.707], [3.147, 5.841, 16.993], [3.992, 8.42, 18.803], [8.849, 9.849, 22.013], [0.101, 8.736, 21.726], [1.847, 4.599, 22.012], [7.096, 3.486, 21.724], [1.775, 2.104, 19.784], [0.929, 4.998, 19.303], [7.681, 5.896, 14.72], [2.371, 7.216, 18.419], [6.895, -0.679, 17.889], [8.847, 0.717, 23.486], [0.096, 6.01, 21.528], [2.691, 6.295, 12.389], [8.077, 3.493, 15.518], [7.343, 7.729, 13.375], [0.231, 8.882, 14.932], [8.065, 3.951, 13.429], [3.514, 8.891, 13.24], [2.331, 4.073, 13.89], [7.992, 6.104, 12.158], [3.961, 7.744, 11.25], [2.912, 0.703, 15.191], [-0.191, 0.442, 14.075], [5.348, 3.427, 17.983], [7.56, 8.274, 15.709], [4.349, 0.465, 13.741], [4.215, 1.568, 12.118], [5.346, 7.103, 14.159], [9.004, 2.124, 16.825], [8.442, 9.634, 13.214], [1.519, 7.994, 13.342], [0.59, 9.878, 12.33], [-0.066, 9.051, 18.247]]}, "notes_on_the_results": {"known_limit": "Where our DFT code holds a lanthanide's 4f shell in the core, it uses pslibrary's PAW files with an added f projector. That projector was set by agreement with VASP, so a repeat in VASP isn't wholly independent. "}, "run_times": ["melt and quench of 2 cells with the learned potential PET-MAD, 64 runs (164 atoms): 2,062 to 6,628 s each on 4 vCPUs (AMD EPYC, Intel Xeon).", "r²SCAN relaxation in our DFT code, 128 runs (164 atoms): 166 to 1,168 s each on 16 vCPUs (AMD EPYC, Intel Xeon).", "HSE06 single point in our DFT code, 4 runs (164 atoms): 522 to 1,091 s each on 16 vCPUs (AMD EPYC, Intel Xeon)."]}